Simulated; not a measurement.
{"formula": "AgCuPtF6", "space_group": "P4_2nm", "property": "orbital make-up of the electronic states", "method": {"name": "r²SCAN+U (U = 3 eV on Cu), with Löwdin's projections of the states", "program": "our DFT code", "known_error": "In our tests on eleven compounds of Cr to Ni, VASP's U, which acts on other orbitals than our DFT code's, gave the d states 1 to 9 points more of the valence edge, in one made the lowest empty state another band's, and moved the d states' centre up by up to 0.4 eV and the anion's p down by up to 0.6 in the five where those were compared, while another choice of orbitals often changes a share by 10 to 60% of itself."}, "notes": ["Our DFT code projects the states on free atoms' orbitals, made orthogonal by Löwdin's method, and our own script averages over energy, so counts and shares are approximate.", "A shell's centre is the mean energy of the middle 80% of its filled states, over all its element's atoms, and its marks are the means around their 10% and 90% points. Its count includes its share of the bonds, so a formally empty shell has one too.", "What a shell has below the lowest energy that is counted, as in the 2s bands of N, O and F, is left out, so its count can be short.", "Energies are from the valence-band top, and states are counted down to −12 eV. A shell may have gaps between its marks, so its centre is a mean and needn't be a level. Weight in a distant band can pull a mark far out, and the centre too.", "The U lowers the filled states of the shell that it acts on and raises the empty ones, so these figures depend on its size.", "The shares of the highest filled and the lowest empty state are means over any states that are degenerate with them. Those within 0.3 eV can differ, since a flatter band nearby can outweigh that state.", "The rest of the states lies in shells that aren't named, such as most elements' outer s, or in no orbital, as between the atoms. Most metals' empty p shells aren't projected on, so their neighbours' counts and shares take in part of that weight.", "These states are calculated without spin–orbit coupling, which would split Pt 5d.", "The remaining notes are on the crystal's structure and ground state.", "r²SCAN+U puts Cu's and Ag's filled d levels too high, so such a compound's gap is typically 1 to 2 eV too narrow, and can close."], "structure": {"cell": {"a": 5.006, "c": 10.127}, "sites": [["Ag", "2a", 0, 0, 0], ["Cu", "2a", 0, 0, 0.3253], ["Pt", "2a", 0, 0, 0.6661], ["F", "4c", 0.176, 0.176, 0.5154], ["F", "4c", 0.1971, 0.1971, 0.8052], ["F", "4c", 0.2215, 0.2215, 0.1752]], "relaxed_in": "r²SCAN+U (U = 3 eV on Cu)", "starting_structure": "a calculated one from the Alexandria database"}, "values": {"filled_shells": {"Ag 4d": {"electrons_per_atom": 9.9, "centre_eV": -1.31, "lower_mark_eV": -3.1, "upper_mark_eV": -0.6}, "Cu 3d": {"electrons_per_atom": 9.8, "centre_eV": -0.6, "lower_mark_eV": -1.9, "upper_mark_eV": -0.1}, "Pt 5d": {"electrons_per_atom": 7.5, "centre_eV": -4.15, "lower_mark_eV": -7.7, "upper_mark_eV": -1.3}, "F 2p": {"electrons_per_atom": 5.6, "centre_eV": -5.18, "lower_mark_eV": -7.3, "upper_mark_eV": -2.7}}, "shares_within_0.3_eV_of_the_valence_band_top_percent": {"Cu 3d": 76, "F 2p": 11, "Ag 4d": 7, "Pt 5d": 3, "the rest": 2}, "shares_within_0.3_eV_of_the_conduction_band_bottom_percent": {"Pt 5d": 54, "F 2p": 30, "Cu 3d": 2, "Ag 4d": 2, "the rest": 12}, "shares_of_the_highest_filled_state_percent": {"Cu 3d": 78, "F 2p": 12, "Ag 4d": 6, "Pt 5d": 2, "the rest": 2}, "shares_of_the_lowest_empty_state_percent": {"Pt 5d": 56, "F 2p": 27, "Cu 3d": 1, "Ag 4d": 1, "the rest": 15}}, "ground_state": {"method": "r²SCAN+U", "program": "our DFT code", "energy_above_hull_meV_per_atom": 121, "magnetic_order": "none"}, "run_times": {"this_property": ["Our DFT code, r²SCAN+U single point with density of states (18 atoms, 75 k-points, 726-point k-mesh for the density of states): 38 s on 16 vCPUs (AMD EPYC)."]}}